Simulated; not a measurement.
{"reaction": "Si(NMe2)3(OiPr) → Si(NMe2)3 + OiPr", "what": "Loss of OiPr from tris(dimethylamino)(isopropoxy)silane as a radical, in the gas", "ligands": {"NMe2": "dimethylamido", "OiPr": "isopropoxo"}, "about": "Each species is calculated as one uncharged molecule in vacuum, in its lowest form found, whatever its form in a real solid, liquid or vapour. Molecules are chosen to fill series, and some have never been made.", "series": ["Loss of OiPr from M(NMe2)3(OiPr) as a radical, in the gas", "Loss of X from Si(NMe2)3X as a radical, in the gas", "Loss of OiPr from Si(OiPr)Z3 as a radical, in the gas", "Loss of OiPr from Si(OiPr)ₙ(NMe2)₄₋ₙ as a radical, in the gas"], "method": {"program": "The DFT code, in Gaussian basis sets, with all electrons and scalar relativity (X2C).", "structures": "Shapes, conformers and spins were searched with the learned potential OrbMol-v2. The lowest few of each spin were then relaxed in PBE0-D3(BJ), which also gave the harmonic vibrations. That used x2c-TZVPPall on C and H, and the energies' basis on other atoms.", "energies": "Single points on those structures, each with a search for lower electronic states, in x2c-TZVPPall (quadruple zeta from K on) with added diffuse functions, and with no counterpoise correction. Open shells are unrestricted, and so is a singlet where that lowers it. Each species has the spin that is lowest in ωB97M-V, which is the main method. ωB97M(2) is a double hybrid.", "CCSD(T)": "On restricted Hartree–Fock orbitals, in x2c-TZVPPall, plus MP2's change on going to x2c-QZVPPall with added diffuse functions. Hf to Hg instead have cc-pwCVTZ-PP and cc-pwCVQZ-PP, with core potentials. The valence is correlated, with any shells just under it, and the rest is frozen. It isn't extrapolated to a complete basis.", "thermal_terms": "An ideal gas at 1 bar, of rigid rotors with PBE0-D3(BJ)'s unscaled harmonic vibrations. The entropy of modes under about 100 cm⁻¹ is damped by Grimme's formula. Only one conformer counts, so entropies and free energies of floppy molecules are rough. All the methods share these terms, and the spin–orbit shift.", "charges_and_bond_orders": "Intrinsic charges and spin populations come from the DFT code's own form of intrinsic atomic orbitals, and bond orders are Wiberg–Mayer indices in similar orbitals.", "spin_orbit_coupling": "Only degenerate radicals' first-order lowering is counted, from their PBE0 orbitals, or for a free atom from the DFT code's built-in PBE atom."}, "check_against_measurements": "This reaction counts as unchecked, as the check had too few cases like it. On 36 measured main-group bond enthalpies (nearly all to H, halogens or alkyls, and none of them to Ga or In), ωB97M-V is off by a mean of 10 kJ/mol (3.1%), and passes the marks that were set beforehand.", "check_of_the_search": "Of 139 random reactions that were searched again, with 2.5 times the effort and other random starts, 0 of 263 species and 2 of 32 saddles came out over 4 kJ/mol lower. The largest fall in a barrier was 41 kJ/mol (13%). The reaction enthalpies moved by a mean of 0.1 kJ/mol (0.04%). That leaves out 1 whose repeat hadn't ended.", "products_less_reactants": {"enthalpy_at_298_K_kJ_per_mol": {"ωB97M-V": 521.4, "PBE0-D3(BJ)": 484.4, "r²SCAN-D4": 476.4, "ωB97M(2)": 519.2, "CCSD(T)": 521.7}, "agreement": "The 5 values agree on its sign. They span 45 kJ/mol, or 9% of ωB97M-V's.", "its_parts_kJ_per_mol": {"ωB97M-V electronic energy": 535.5, "spin–orbit shift": 0.0, "PBE0-D3(BJ) zero-point energy": -17.0, "heating to 298 K": 2.9}, "PBE0-D3(BJ)_entropy_at_298_K_J_per_mol_K": 215, "ωB97M-V_Gibbs_energy_at_1_bar_kJ_per_mol": {"298 K": 457, "500 K": 413, "700 K": 368}, "D3(BJ)_dispersion's_part_of_PBE0's_value_kJ_per_mol": 23.9}, "the_broken_bond_in_PBE0-D3(BJ)": {"ligand": "OiPr", "distances_Å": {"Si–O": 1.646}, "bond_order": 0.74, "relaxed_force_constant_N_per_m": 441, "ligand's_intrinsic_charge_e": -0.46, "ligand's_Bader_charge_e": -0.83, "electronic_energy_to_part_the_unrelaxed_fragments_kJ_per_mol": 509, "their_relaxation_afterwards_kJ_per_mol": {"the rest": -5, "the ligand": -6}}, "ceilings_on_the_rate": {"method": "A rough ceiling, as no path was searched: the equilibrium constant, times the rate at which the two products would rejoin if every collision of hard spheres 5 Å across did so, and at most kT/h. A barrier to rejoining, a change of spin or the need to line up makes the real rate lower, perhaps by powers of ten. It's the forward rate alone, in the high-pressure limit, so a small molecule at a reactor's pressure can be far slower, and a surface far faster. The rates aren't checked against measurements, and an error of 10 kJ/mol changes one 8-fold at 300 °C. The methods share their entropies, whose error can be tenfold too, and isn't in the spread.", "200 °C": {"log10_of_the_rate_per_s": {"ωB97M-V": -36.4, "PBE0-D3(BJ)": -32.4, "r²SCAN-D4": -31.5, "ωB97M(2)": -36.2, "CCSD(T)": -36.5}, "spread_across_methods_in_powers_of_ten": 5.0, "in_ωB97M-V": {"set_by": "the products' parting", "ΔH_kJ_per_mol": 520, "log10_of_the_prefactor_of_exp(−ΔH/RT)_per_s": 21.0}}, "300 °C": {"log10_of_the_rate_per_s": {"ωB97M-V": -26.4, "PBE0-D3(BJ)": -23.0, "r²SCAN-D4": -22.3, "ωB97M(2)": -26.2, "CCSD(T)": -26.4}, "spread_across_methods_in_powers_of_ten": 4.1, "in_ωB97M-V": {"set_by": "the products' parting", "ΔH_kJ_per_mol": 520, "log10_of_the_prefactor_of_exp(−ΔH/RT)_per_s": 21.0}}, "400 °C": {"log10_of_the_rate_per_s": {"ωB97M-V": -19.3, "PBE0-D3(BJ)": -16.5, "r²SCAN-D4": -15.9, "ωB97M(2)": -19.2, "CCSD(T)": -19.4}, "spread_across_methods_in_powers_of_ten": 3.5, "in_ωB97M-V": {"set_by": "the products' parting", "ΔH_kJ_per_mol": 519, "log10_of_the_prefactor_of_exp(−ΔH/RT)_per_s": 20.9}}}, "species": [{"species": "Si(NMe2)3(OiPr)", "name": "tris(dimethylamino)(isopropoxy)silane", "formula": "C9H25N3OSi", "spin": "singlet", "starts_relaxed": {"by the learned potential": 40, "by DFT, until clearly higher": 2}, "in_PBE0-D3(BJ)": {"bonds_to_the_centre": [{"ligand": "NMe2", "count": 3, "distances_Å": {"Si–N": 1.718}, "bond_order": 0.81, "relaxed_force_constant_N_per_m": 419, "ligand's_intrinsic_charge_e": -0.37}, {"ligand": "OiPr", "count": 1, "distances_Å": {"Si–O": 1.646}, "bond_order": 0.74, "relaxed_force_constant_N_per_m": 441, "ligand's_intrinsic_charge_e": -0.46}], "angles_degrees": {"N–Si–N": [105, 111, 115], "N–Si–O": [103, 108, 115]}, "centre's_charge_e": {"intrinsic": 1.56, "Bader": 3.18}, "dipole_moment_D": 0.94, "highest_filled_level_eV": -5.91, "orbital_gap_eV": 5.66, "zero_point_energy_kJ_per_mol": 915.1, "entropy_at_298_K_J_per_mol_K": 595, "strongest_harmonic_infrared_bands_[cm⁻¹,km/mol]": [[1027, 398], [1060, 150], [2968, 190], [2976, 334], [3014, 315]], "atoms_Å": "Si 0.000 0.000 0.000; C -2.287 1.480 -0.475; N -1.625 0.467 0.305; C -2.337 0.131 1.511; H -3.297 1.159 -0.760; H -2.391 2.427 0.076; H -1.728 1.684 -1.387; H -1.810 -0.647 2.063; H -3.345 -0.240 1.285; H -2.454 0.999 2.177; C -0.963 -2.607 0.254; N 0.094 -1.650 0.451; C 1.373 -2.269 0.702; H -0.733 -3.306 -0.564; H -1.126 -3.211 1.157; H -1.897 -2.102 0.011; H 1.673 -2.934 -0.120; H 1.345 -2.873 1.618; H 2.146 -1.511 0.820; C 1.076 1.526 -2.077; N 0.432 0.322 -1.622; C -0.094 -0.493 -2.685; H 1.905 1.290 -2.756; H 0.385 2.184 -2.626; H 1.479 2.079 -1.231; H -0.880 0.022 -3.258; H 0.696 -0.773 -3.393; H -0.523 -1.414 -2.288; C 0.398 2.540 2.364; C 1.000 1.156 2.222; C 2.364 1.059 2.871; O 1.139 0.833 0.849; H 1.051 3.280 1.896; H -0.576 2.587 1.876; H 0.273 2.805 3.416; H 0.334 0.428 2.705; H 2.769 0.051 2.769; H 2.307 1.303 3.933; H 3.055 1.756 2.391"}}, {"species": "Si(NMe2)3", "name": "tris(dimethylamido)silicon", "formula": "C6H18N3Si", "spin": "doublet", "⟨S²⟩_in_ωB97M-V": 0.752, "starts_relaxed": {"by the learned potential": 32, "by DFT, until clearly higher": 1}, "in_PBE0-D3(BJ)": {"bonds_to_the_centre": [{"ligand": "NMe2", "count": 3, "distances_Å": {"Si–N": 1.728}, "bond_order": 0.89, "relaxed_force_constant_N_per_m": 370, "ligand's_intrinsic_charge_e": -0.33}], "angles_degrees": {"N–Si–N": [108, 110]}, "centre's_charge_e": {"intrinsic": 1.02, "Bader": 2.32}, "centre's_intrinsic_spin_population": 0.68, "dipole_moment_D": 0.96, "highest_filled_level_eV": -4.45, "orbital_gap_eV": 3.3, "zero_point_energy_kJ_per_mol": 650.1, "entropy_at_298_K_J_per_mol_K": 510, "strongest_harmonic_infrared_bands_[cm⁻¹,km/mol]": [[1016, 439], [1243, 182], [1325, 171], [2982, 630], [3016, 274]], "atoms_Å": "Si 0.000 0.000 0.000; C -2.294 -1.256 -1.024; N -1.234 -1.208 -0.052; C -1.082 -2.426 0.703; H -3.261 -1.434 -0.537; H -2.355 -0.309 -1.560; H -2.146 -2.060 -1.758; H -0.238 -2.343 1.391; H -0.901 -3.293 0.054; H -1.980 -2.638 1.297; C 0.064 0.941 -2.590; N -0.280 1.191 -1.214; C -0.769 2.521 -0.964; H -0.813 1.019 -3.247; H 0.477 -0.064 -2.700; H 0.816 1.653 -2.955; H -0.973 2.652 0.098; H -1.700 2.715 -1.516; H -0.042 3.284 -1.272; C 1.098 1.516 2.009; N -0.021 0.727 1.562; C -1.047 0.552 2.556; H 1.855 1.578 1.225; H 1.572 1.080 2.899; H 0.791 2.539 2.265; H -0.662 0.051 3.454; H -1.862 -0.047 2.151; H -1.459 1.520 2.874"}}, {"species": "OiPr", "name": "isopropoxyl radical", "formula": "C3H7O", "smiles": "CC(C)[O]", "spin": "doublet", "⟨S²⟩_in_ωB97M-V": 0.754}], "run_times": ["search over shapes, conformers and spins, with the learned potential OrbMol-v2, 3 runs (11 to 39 atoms): 14 to 334 s each on 4 vCPUs (AMD EPYC).", "PBE0-D3(BJ) relaxations and vibrations, in the DFT code, 2 runs (28 to 39 atoms): 95 to 293 s each on 16 vCPUs (AMD EPYC).", "single points in four functionals, with PBE0's charges and bond orders, in the DFT code, 2 runs (28 to 39 atoms): 55 to 255 s each on 16 vCPUs (AMD EPYC).", "PBE0-D3(BJ) relaxations and vibrations, in the DFT code (11 atoms): 35 s on 4 vCPUs (AMD EPYC).", "single points in four functionals, with PBE0's charges and bond orders, in the DFT code (11 atoms): 49 s on 4 vCPUs (AMD EPYC).", "CCSD(T) in a triple-zeta basis, and MP2 in a quadruple-zeta one, in the DFT code, 2 runs (28 to 39 atoms): 60 to 84 s each on one H200.", "CCSD(T) in a triple-zeta basis, and MP2 in a quadruple-zeta one, in the DFT code (11 atoms): 95 s on 8 vCPUs (AMD EPYC).", "PBE0-D3(BJ) single points of the two unrelaxed fragments, in the DFT code (28 atoms): 17 s on 8 vCPUs (AMD EPYC)."]}